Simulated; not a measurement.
{"formula": "RbHoMgBr6", "space_group": "P-31c", "property": "effective masses", "method": {"name": "r²SCAN+rVV10 without spin–orbit coupling or phonons, as the bare bands' conductivity masses, averaged over each edge's carriers at 300 K", "program": "Our DFT code and BoltzTraP2 26.3.1"}, "notes": ["A carrier's mass is the harmonic mean over directions.", "The distance to the next band is the least at one k-point, among the states within 0.1 eV of the edge.", "Real 4f levels, which are left out, can lie within the gap, and then take the place of a band edge.", "The remaining notes are on the crystal's structure and ground state.", "Ho is calculated as trivalent, with its 4f electrons held in the core, so their moment and levels are left out. Its PAW file is pslibrary's, regenerated with an added f projector that was set by agreement with VASP.", "The gap in r²SCAN+rVV10 is usually too narrow, but the 4f levels that are left out, above all Pr's and Tb's, can really lie inside a wide gap, and make the real one narrower still."], "caution": "Some of these results are doubtful; see the notes after them.", "structure": {"cell": {"a": 7.052, "c": 14.721}, "sites": [["Rb", "2b", 0, 0, 0], ["Ho", "2c", "1/3", "2/3", 0.25], ["Mg", "2d", "2/3", "1/3", 0.25], ["Br", "12i", 0.0104, 0.3774, 0.643]], "relaxed_in": "r²SCAN+rVV10", "starting_structure": "a calculated one from the Alexandria database"}, "values": {"electron_mass_mₑ": 2.3, "electron_masses_by_direction_mₑ": {"in the ab plane": 1.6, "along c": 11}, "electron_density_of_states_mass_mₑ": 2.5, "effective_density_of_conduction_states_at_300_K_per_cm3": 9.7e+19, "conduction_bottom_at": "Γ", "distance_to_the_next_conduction_band_eV": 0.0, "hole_mass_mₑ": 4.4, "hole_masses_by_direction_mₑ": {"in the ab plane": 3.5, "along c": 9.5}, "hole_density_of_states_mass_mₑ": 9.3, "effective_density_of_valence_states_at_300_K_per_cm3": 7.1e+20, "valence_top_at": "M", "distance_to_the_next_valence_band_eV": 0.0}, "ground_state": {"method": "r²SCAN+rVV10", "program": "our DFT code", "energy_above_hull_meV_per_atom": 22, "magnetic_order_without_4f_moments": "none"}, "notes_on_the_results": {"notes": ["A check of the slopes at some points suggests that the interpolation makes the holes about 8% too heavy."], "on_the_method": {"known_error": "We have no test on bands as narrow as its holes', whose masses depend strongly on the functional, and whose real carriers often hop as small polarons."}}, "run_times": {"this_property": ["Our DFT code, r²SCAN+rVV10 single point with band energies, 5 runs (18 atoms, 32 k-points): from 12 s (bands at 17 k-points) to 53 s (bands at 320 k-points) on 16 vCPUs (Intel Xeon), summing to 2.6 min.", "BoltzTraP2, band interpolation and Boltzmann transport (18 atoms, 18 bands, 126 irreducible k-points): 8 s on 4 vCPUs (AMD EPYC).", "Together these used 42 vCPU-minutes."]}}